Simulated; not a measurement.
{"formula": "RbBi2Br7", "space_group": "P-1", "property": "Bader charges", "method": {"name": "r²SCAN+rVV10, with Bader's analysis of the density", "program": "our DFT code", "known_error": "In our tests on over 100 crystals, our DFT code's and VASP's mean charges of an element differed by 0.01 e in the median, and by about 0.3 e at most, in perchlorates, where our DFT code's match a calculation with all the electrons."}, "notes": ["Sites are numbered by element in the order of the structure's list, and are given only where an element's atoms differ by 0.05 e or more.", "A Bader charge is not an oxidation state: in a salt it's usually smaller, and in an alloy it also counts how the atoms share the space.", "Our own script averages the atoms' charges, and gives any maximum of the density on a bond between two like atoms of a non-metal or metalloid to those atoms.", "The values leave out spin–orbit coupling.", "The remaining notes are on the crystal's structure and ground state.", "Without spin–orbit coupling, the gap in r²SCAN+rVV10 of a compound of Pb, Bi or Po can be far wider than the real one, as it is in PbTe and Bi₂Te₃.", "With spin–orbit coupling a gap in r²SCAN+rVV10 is usually too narrow, so it needn't be nearer the real one than the gap without."], "values": {"mean_charges_e": {"Rb": 0.89, "Bi": 1.5, "Br": -0.56}, "charges_of_unlike_sites_e": {"Br1": -0.59, "Br2": -0.56, "Br3": -0.53, "Br4": -0.57, "Br5": -0.53, "Br6": -0.56, "Br7": -0.55}, "mean_basin_volumes_Å3": {"Rb": 31.2, "Bi": 22.7, "Br": 38.9}}, "structure": {"cell": {"a": 7.459, "b": 9.521, "c": 10.451, "alpha": 75.66, "beta": 84.46, "gamma": 76.63}, "sites": [["Rb", "2i", 0.1072, 0.1397, 0.1963], ["Bi", "2i", 0.1897, 0.292, 0.5663], ["Bi", "2i", 0.3715, 0.643, 0.1224], ["Br", "2i", -0.0057, 0.7809, 0.1599], ["Br", "2i", 0.135, 0.6244, 0.5713], ["Br", "2i", 0.2263, 0.0092, 0.5561], ["Br", "2i", 0.2481, 0.4881, 0.947], ["Br", "2i", 0.382, 0.876, 0.9208], ["Br", "2i", 0.3872, 0.3417, 0.328], ["Br", "2i", 0.4541, 0.7987, 0.2986]], "relaxed_in": "r²SCAN+rVV10", "starting_structure": "a calculated one from the Materials Project"}, "ground_state": {"method": "r²SCAN+rVV10", "program": "our DFT code", "energy_above_hull_meV_per_atom": 6, "magnetic_order": "none"}, "run_times": {"this_property": ["Our DFT code, r²SCAN+rVV10 single point with Bader charges (20 atoms, 60 k-points): 21 s on 16 vCPUs (AMD EPYC)."]}}